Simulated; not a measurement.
{"series": "Capture at the (+2/+1) level of interstitial Zr, in several hosts", "what_changes": "the host", "about": "These values are gathered from the members' own records, and the series may have further members that aren't given here. A pair of members is compared in the methods that have both. The methods disagree on it if two put it in opposite orders, each by more than any stated margin, and it's otherwise too close to tell if one is within that margin. Signs are counted likewise. A percentage is null where the mean size is within the margin. Agreement between methods doesn't show that they're right.", "quantities": [{"quantity": "the level above the valence band, in eV", "methods_and_checks": ["DFT, in supercells of 120 to 224 sites, with the screened hybrid HSE06, r²SCAN with 1/ε∞ of exact exchange (DD-r²SCAN), the middle-range hybrid HISS and plain r²SCAN. Each has its own band edges and its own curves, along the line between the two charges' minima. A small v is a vacancy. HSE06's levels passed their lab check, missing 55 measured ones, mostly in Si, Ge and GaN, by 0.13 eV on average (10% of the gap), while HISS's and r²SCAN's failed it. HSE06's differences within a host missed by 0.14 eV, nearly their own mean size, its only three in oxides were about 0.4 eV too shallow, and no gate oxide or silicon nitride was checked."], "members": [{"member": "Zr_i in silicon", "note": "Its own record has further notes.", "HSE06": 0.27, "DD-r²SCAN": 0.22, "HISS": 0.45, "r²SCAN": 0.03}, {"member": "Zr_i in monoclinic ZrO₂", "note": "Its own record has further notes.", "HSE06": 4.02, "DD-r²SCAN": 4.38, "HISS": 4.68, "r²SCAN": 3.22}], "agreement": {"margin": 0.03, "all methods": {"on_each_member's_sign": {"agree": 1, "disagree": 0, "too_close_to_tell": 1}, "on_each_pair's_order": {"agree": 1, "disagree": 0}}, "DD-r²SCAN against HSE06": {"on_each_member's_sign": {"agree": 2, "disagree": 0}, "on_each_pair's_order": {"agree": 1, "disagree": 0}, "mean_difference": 0.155, "mean_absolute_difference_as_percent_of_the_mean_size": 9.6, "mean_absolute_difference_in_changes_between_members_as_percent_of_their_mean_size": 10.9}, "HISS against HSE06": {"on_each_member's_sign": {"agree": 2, "disagree": 0}, "on_each_pair's_order": {"agree": 1, "disagree": 0}, "mean_difference": 0.42, "mean_absolute_difference_as_percent_of_the_mean_size": 19.6, "mean_absolute_difference_in_changes_between_members_as_percent_of_their_mean_size": 12.8}, "r²SCAN against HSE06": {"on_each_member's_sign": {"agree": 1, "disagree": 0, "too_close_to_tell": 1}, "on_each_pair's_order": {"agree": 1, "disagree": 0}, "mean_difference": -0.52, "mean_absolute_difference_as_percent_of_the_mean_size": 24.2, "mean_absolute_difference_in_changes_between_members_as_percent_of_their_mean_size": 14.9}}}, {"quantity": "the mean of the two charges' relaxation energies, in eV", "methods_and_checks": ["DFT, in supercells of 120 to 224 sites, with the screened hybrid HSE06, r²SCAN with 1/ε∞ of exact exchange (DD-r²SCAN), the middle-range hybrid HISS and plain r²SCAN. Each has its own band edges and its own curves, along the line between the two charges' minima. A small v is a vacancy. These missed their lab check: 20 in HSE06, mostly in GaN, were too large by 0.17 eV on average (53% of their mean), as an offset and not a factor, though changes within a host were good to 28%."], "members": [{"member": "Zr_i in silicon", "note": "Its own record has further notes.", "HSE06": 0.07, "DD-r²SCAN": 0.08, "HISS": 0.08, "r²SCAN": 0.07}, {"member": "Zr_i in monoclinic ZrO₂", "note": "Its own record has further notes.", "HSE06": 0.72, "DD-r²SCAN": 0.76, "HISS": 0.77, "r²SCAN": 0.69}], "agreement": {"margin": 0.03, "all methods": {"on_each_member's_sign": {"agree": 2, "disagree": 0}, "on_each_pair's_order": {"agree": 1, "disagree": 0}}, "DD-r²SCAN against HSE06": {"on_each_member's_sign": {"agree": 2, "disagree": 0}, "on_each_pair's_order": {"agree": 1, "disagree": 0}, "mean_difference": 0.025, "mean_absolute_difference_as_percent_of_the_mean_size": 6.3, "mean_absolute_difference_in_changes_between_members_as_percent_of_their_mean_size": 4.6}, "HISS against HSE06": {"on_each_member's_sign": {"agree": 2, "disagree": 0}, "on_each_pair's_order": {"agree": 1, "disagree": 0}, "mean_difference": 0.03, "mean_absolute_difference_as_percent_of_the_mean_size": 7.6, "mean_absolute_difference_in_changes_between_members_as_percent_of_their_mean_size": 6.2}, "r²SCAN against HSE06": {"on_each_member's_sign": {"agree": 2, "disagree": 0}, "on_each_pair's_order": {"agree": 1, "disagree": 0}, "mean_difference": -0.015, "mean_absolute_difference_as_percent_of_the_mean_size": 3.8, "mean_absolute_difference_in_changes_between_members_as_percent_of_their_mean_size": 4.6}}}]}